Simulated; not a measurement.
{"formula": "Sr3LaPt8", "space_group": "R3m", "property": "orbital make-up of the electronic states", "method": {"name": "r²SCAN, with Löwdin's projections of the states", "program": "our DFT code", "known_error": "In our tests on 61 crystals, our DFT code and VASP agreed within 0.05 eV on a centre and 1 point on a share nine times in ten, but another choice of orbitals often changes a share by 10 to 60% of itself, and typically moves a centre by 0.1 eV, or by 0.3 for an early metal's d and 0.7 for a metal's p."}, "notes": ["Our DFT code projects the states on free atoms' orbitals, made orthogonal by Löwdin's method, and our own script averages over energy, so counts and shares are approximate.", "A shell's centre is the mean energy of the middle 80% of its filled states, over all its element's atoms, and its marks are the means around their 10% and 90% points. Its count includes its share of the bonds, so a formally empty shell has one too.", "Energies are from the Fermi level, and states are counted down to −12 eV, or −17 for La 5d. A shell may have gaps between its marks, so its centre is a mean and needn't be a level. Weight in a distant band can pull a mark far out, and the centre too.", "Densities of states are of both spins, and are converged to about 5%, except beside narrow peaks and in dips. Those at the Fermi level are averaged over about 0.1 eV, so beside a steep edge they take in its tail.", "The rest of the states lies in shells that aren't named, such as most elements' outer s, or in no orbital, as between the atoms. Most metals' empty p shells aren't projected on, so their neighbours' counts and shares take in part of that weight.", "The empty d shell of Sr is projected on for the shares, and not for the counts.", "The d shells of Sr and La are wide enough to take in part of the neighbours' states, so their weight in the filled states and at the Fermi level can be too high.", "The f shell of La is empty in the free atom, so its count is mixed in from other states, and its weight in the filled states and at the Fermi level depends much on the projection.", "These states are calculated without spin–orbit coupling, which would split Pt 5d."], "structure": {"cell": {"a": 5.53, "c": 27.079}, "sites": [["Sr", "3a", 0, 0, 0], ["Sr", "3a", 0, 0, 0.1239], ["Sr", "3a", 0, 0, 0.4964], ["La", "3a", 0, 0, 0.6225], ["Pt", "3a", 0, 0, 0.3109], ["Pt", "3a", 0, 0, 0.8106], ["Pt", "9b", 0.1657, 0.8343, 0.8949], ["Pt", "9b", 0.1674, 0.8326, 0.3933]], "relaxed_in": "r²SCAN", "starting_structure": "a calculated one from the Alexandria database"}, "values": {"filled_shells": {"La 5d": {"electrons_per_atom": 2.3, "centre_eV": -3.3, "lower_mark_eV": -5.7, "upper_mark_eV": -0.4}, "La 4f": {"electrons_per_atom": 0.2, "centre_eV": -2.58, "lower_mark_eV": -4.8, "upper_mark_eV": -0.5}, "Pt 5d": {"electrons_per_atom": 9.1, "centre_eV": -3.27, "lower_mark_eV": -5.2, "upper_mark_eV": -1.4}}, "states_at_the_fermi_level_per_eV_per_atom": 0.88, "mean_states_per_eV_per_atom_in_ranges_from_the_fermi_level": {"−1.5 to 0 eV": 0.54, "−0.3 to 0 eV": 0.65, "0 to 0.3 eV": 0.64, "0 to 1.5 eV": 0.46}, "shares_at_the_fermi_level_percent": {"Pt 5d": 49, "Sr 4d": 14, "La 5d": 9, "La 4f": 1, "the rest": 28}, "states_at_the_fermi_level_per_eV_per_atom_of_its_element": {"Sr 4d": 0.48, "La 5d": 0.97, "La 4f": 0.089, "Pt 5d": 0.64}}, "ground_state": {"method": "r²SCAN", "program": "our DFT code", "energy_above_hull_meV_per_atom": 2, "magnetic_order": "none"}, "notes_on_the_results": {"notes": ["Within 1.5 eV of the Fermi level the density of states, per eV and atom and averaged over about 0.1 eV, is highest (1.25) at −1.45 eV. Within 1.5 eV of the Fermi level it is lowest (0.20) at +0.55 eV."]}, "run_times": {"this_property": ["Our DFT code, r²SCAN single point with density of states, 2 runs (12 atoms, 8×8×8 k-mesh, 14×14×14 k-mesh for the density of states): 93 s to 1.8 min each on 16 vCPUs (AMD EPYC).", "Of these, the runs added for the analysis of the shells (methods run: r²SCAN) used 25 vCPU-minutes.", "Of these, the runs added for the analysis of the Fermi level (methods run: r²SCAN) used 28 vCPU-minutes.", "A calculation may also rest on runs that weren't added for it."]}}